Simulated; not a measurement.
{"formula": "K4CePu3S8", "space_group": "R-3m", "property": "magnetic ground state among collinear orders", "method": {"name": "r²SCAN+rVV10", "program": "dft", "known_error": "On compounds of Ce, Yb and the actinides in our tests, it told rightly whether a magnet has a net moment or is an antiferromagnet in 29 of 41, and gave moments to 30 of 43 that have no magnetic order."}, "notes": ["The moments are spins alone, and a site's is that within a sphere whose radius is about 0.4 of its atom's shortest bond.", "A label such as S1 counts that element's sites, in the structure's order.", "r²SCAN leaves the 4f electron of trivalent Ce at the Fermi level, which can make an insulator a metal. A partly filled 4f shell has several states in r²SCAN, and a calculation can end in one that is up to 0.1 eV per atom above the lowest.", "A partly filled 5f shell has several states in r²SCAN, and a calculation can end in one that is up to 0.1 eV per atom above the lowest, with another gap and another ranking of the magnetic orders.", "The moments on plutonium are the spins alone, without the orbital moment, which opposes the spin and is usually as large or larger. The real moments on plutonium, and their order, may be quite different, or they may vanish. With five 5f electrons plutonium's real moment is about 1 μB at most, and with six it is zero, so a larger spin here doesn't mean a larger real moment.", "r²SCAN puts the filled 5f levels of plutonium too high and the empty ones too low, so the real gap may be much wider than r²SCAN's.", "The moment on Ce is the spin alone, without the orbital moment, which opposes the spin and is usually larger."], "caution": "Some of these results are doubtful; see the notes after them.", "structure": {"cell": {"a": 8.316, "c": 21.691}, "sites": [["K", "3a", 0, 0, 0], ["K", "9e", 0.5, 0, 0], ["Ce", "3b", 0, 0, 0.5], ["Pu", "9d", 0.5, 0, 0.5], ["S", "6c", 0, 0, 0.2347], ["S", "18h", 0.1652, 0.8348, 0.0974]], "relaxed_in": "r²SCAN+rVV10", "starting_structure": "a calculated one from the Alexandria database"}, "values": {"magnetic_order": "ferromagnetic", "kind_of_order_is_decided_in_this_method": false, "net_moment_μB_per_formula_unit": 16.0, "magnetisation_T": 0.43, "site_moments_μB": {"Ce": 0.99, "Pu": 4.75, "S1": -0.07, "S2": -0.05}, "list_of_orders": [{"order": "parallel spins", "energy_meV_per_magnetic_atom": 0}, {"order": "spins opposed in none of the Pu–Pu pairs at 4.16 Å and all of the Ce–Pu pairs at 7.62 Å", "energy_meV_per_magnetic_atom": 0.1}, {"order": "spins opposed in 1/3 of the Pu–Pu pairs at 4.16 Å and 1/3 of the Ce–Pu pairs at 7.62 Å", "energy_meV_per_magnetic_atom": 9.0}]}, "ground_state": {"method": "r²SCAN+rVV10", "program": "dft", "energy_above_hull_meV_per_atom": 0}, "notes_on_the_results": {"notes": ["By their coarse meshes of k-points, the list's energies can be several meV off.", "The magnetic order is undecided, since the lowest states are too close to rank with confidence. One of them has opposed spins and no net moment, and the values are for another.", "This is the lowest state found from nine collinear starts. The list's distances and energies, per Ce or Pu atom, are from rougher runs with fewer k-points, on the structure relaxed from parallel spins. With the full k-points, and relaxed only where that promised a gain, the best other state lies 0.1 meV per Ce or Pu atom higher. The list leaves out further states, from +9.0 up.", "Its bands and formation energy have no values with spin–orbit coupling, since the further runs for that didn't find the crystal's gap again, even without the coupling.", "The sizes of their spin moments in μB with the coupling, and in brackets without it, are: Ce 0.99 (0.92), Pu 4.57 (4.76), net 15.54 (16.00) per formula unit."]}}